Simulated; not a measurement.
{"formula": "SrPt3Si2", "space_group": "P6_3/mmc", "property": "plasma frequency and Fermi velocity", "method": {"name": "r²SCAN", "program": "The DFT code and BoltzTraP2 26.3.1", "known_error": "In our tests on 28 metals, its plasma frequencies missed the measured ones by 13% in the median and were mostly too high, most of all in the magnets Fe and FeSn, at 1.7 and 2.6 times the measured."}, "notes": ["BoltzTraP2 interpolated the bands from 480 irreducible k-points. The sums over the Fermi surface are at 300 K, without spin–orbit coupling. The plasma frequency is Drude's, unscreened. All electrons are taken to have one mean free path λ, which isn't calculated. Correlations that make electrons heavier are left out."], "caution": "The crystal's structure or ground state is in some doubt; see the notes after the results.", "values": {"plasma_frequency_eV": 5.57, "rms_fermi_velocity_1e5_m_per_s": 7.68, "resistivity_times_mean_free_path_1e-16_ohm_m2": 14.1, "lowest_plasma_frequency_eV": 1.25, "highest_plasma_frequency_eV": 6.76, "resistivity_times_mean_free_path_along_best_axis_1e-16_ohm_m2": 9.81, "resistivity_times_mean_free_path_along_worst_axis_1e-16_ohm_m2": 113}, "structure": {"cell": {"a": 4.19, "c": 14.657}, "sites": [["Sr", "2b", 0, 0, 0.25], ["Pt", "2a", 0, 0, 0], ["Pt", "4f", "1/3", "2/3", 0.0929], ["Si", "4f", "1/3", "2/3", 0.5862]], "relaxed_in": "r²SCAN", "starting_structure": "a calculated one from the Alexandria database"}, "ground_state": {"method": "r²SCAN", "program": "dft", "energy_above_hull_meV_per_atom": 77, "magnetic_order": "none"}, "notes_on_the_results": {"notes": ["The plasma frequency is 6.76 eV in the ab plane and 1.25 along c, with a root mean square of 5.57. On their own k-mesh, these sums have 0.37 states per eV and atom at the Fermi level.", "The resistivity times λ is 9.81 × 10⁻¹⁶ Ω m² in the ab plane and 113 along c, with a harmonic mean of 14.1.", "The remaining notes are on the crystal's structure and ground state.", "Another structure of this formula, one from Alexandria in space group P6/mmm, lies 10 meV per atom below the crystal."]}, "run_times": {"this_property": ["r²SCAN single point with band energies (12 atoms, 300 k-points, bands at 48 k-points): 27 s on 4 vCPUs (Intel Xeon).", "r²SCAN single point with band energies, 6 runs (12 atoms, 300 k-points): from 5 s (bands at 208 k-points) to 42 s (bands at 320 k-points) on 16 vCPUs, summing to 85 s.", "BoltzTraP2, band interpolation and Boltzmann transport, 4 runs (12 atoms, 7 bands): from 7 s (48 irreducible k-points) to 8 s (480 irreducible k-points) on 4 vCPUs (AMD EPYC), summing to 29 s.", "Together these used 26 vCPU-minutes."]}}